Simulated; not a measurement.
{"formula": "Ti4CoRh", "space_group": "P4/mmm", "property": "orbital make-up of the electronic states", "method": {"name": "r²SCAN, with Löwdin's projections of the states", "program": "our DFT code", "known_error": "In our tests on 61 crystals, our DFT code and VASP agreed within 0.05 eV on a centre and 1 point on a share nine times in ten, but another choice of orbitals often changes a share by 10 to 60% of itself, and typically moves a centre by 0.1 eV, or by 0.3 for an early metal's d and 0.7 for a metal's p."}, "notes": ["Our DFT code projects the states on free atoms' orbitals, made orthogonal by Löwdin's method, and our own script averages over energy, so counts and shares are approximate.", "A shell's centre is the mean energy of the middle 80% of its filled states, over all its element's atoms, and its marks are the means around their 10% and 90% points. Its count includes its share of the bonds, so a formally empty shell has one too.", "Energies are from the Fermi level, and states are counted down to −12 eV, or −17 for Ti 3d. A shell may have gaps between its marks, so its centre is a mean and needn't be a level. Weight in a distant band can pull a mark far out, and the centre too.", "Densities of states are of both spins, and are converged to about 5%, except beside narrow peaks and in dips. Those at the Fermi level are averaged over about 0.1 eV, so beside a steep edge they take in its tail.", "The rest of the states lies in shells that aren't named, such as most elements' outer s, or in no orbital, as between the atoms. Most metals' empty p shells aren't projected on, so their neighbours' counts and shares take in part of that weight.", "The remaining notes are on the crystal's structure and ground state.", "r²SCAN puts the magnetic metals Cr, Fe and Co too low in energy beside many of their compounds, so one that has been made can seem unstable, most of all where that element is among its competing phases.", "r²SCAN can give a metal moments that are too large, or that the real one lacks, and can choose the wrong order."], "caution": "The crystal's structure or ground state is in some doubt; see the notes after the results.", "values": {"filled_shells": {"Ti 3d": {"electrons_per_atom": 2.9, "centre_eV": -1.54, "lower_mark_eV": -3.8, "upper_mark_eV": -0.3}, "Co 3d": {"electrons_per_atom": 7.8, "centre_eV": -2.37, "lower_mark_eV": -3.5, "upper_mark_eV": -1.2}, "Rh 4d": {"electrons_per_atom": 8.3, "centre_eV": -3.41, "lower_mark_eV": -4.5, "upper_mark_eV": -1.9}}, "states_at_the_fermi_level_per_eV_per_atom": 0.6, "mean_states_per_eV_per_atom_in_ranges_from_the_fermi_level": {"−1.5 to 0 eV": 1.06, "−0.3 to 0 eV": 0.79, "0 to 0.3 eV": 0.53, "0 to 1.5 eV": 1.11}, "shares_at_the_fermi_level_percent": {"Ti 3d": 66, "Co 3d": 8, "Rh 4d": 7, "the rest": 19}, "states_at_the_fermi_level_per_eV_per_atom_of_its_element": {"Ti 3d": 0.6, "Co 3d": 0.3, "Rh 4d": 0.24}}, "structure": {"cell": {"a": 3.03, "c": 9.687}, "sites": [["Ti", "2g", 0, 0, 0.3359], ["Ti", "2h", 0.5, 0.5, 0.1527], ["Co", "1a", 0, 0, 0], ["Rh", "1d", 0.5, 0.5, 0.5]], "relaxed_in": "r²SCAN", "starting_structure": "a calculated one from the Open Quantum Materials Database"}, "ground_state": {"method": "r²SCAN", "program": "our DFT code", "energy_above_hull_meV_per_atom": 13, "magnetic_order": "antiferromagnetic", "kind_of_order_is_decided_in_this_method": false}, "notes_on_the_results": {"notes": ["Within 1.5 eV of the Fermi level the density of states, per eV and atom and averaged over about 0.1 eV, is highest (2.52) at +1.40 eV. Within 1.5 eV of the Fermi level it is lowest (0.52) at +0.15 eV.", "The remaining notes are on the crystal's structure and ground state.", "The magnetic order is undecided, since the lowest states are too close to rank with confidence."]}, "run_times": {"this_property": ["Our DFT code, r²SCAN single point with density of states (12 atoms, 432 k-points, 1,936-point k-mesh for the density of states, spin-polarised): 48 s on 16 vCPUs (AMD EPYC)."]}}